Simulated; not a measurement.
{"formula": "Zr4O5N2", "space_group": "P1", "property": "effective masses", "method": {"name": "r²SCAN without spin–orbit coupling or phonons, as the bare bands' conductivity masses, averaged over each edge's carriers at 300 K", "program": "The DFT code and BoltzTraP2 26.3.1", "known_error": "In our tests against HSE06 with spin–orbit coupling, r²SCAN's mean masses were 8% off for the electrons of 12 semiconductors and 13% off for the holes of nine, which were mostly too light."}, "notes": ["A carrier's mass is the harmonic mean over directions.", "The distance to the next band is the least at one k-point, among the states within 0.1 eV of the edge.", "Coordinates of k are in the reciprocal axes of the conventional cell.", "The remaining notes are on the crystal's structure and ground state.", "The gap in r²SCAN is typically 20 to 30% too narrow, by our tests."], "structure": {"cell": {"a": 8.804, "b": 8.804, "c": 8.815, "alpha": 109.39, "beta": 109.39, "gamma": 109.56}, "sites": [["Zr", "1a", 0, 0, 0], ["Zr", "1a", 0.0015, 0.7685, 0.2519], ["Zr", "1a", 0.0281, 0.4878, 0.5382], ["Zr", "1a", 0.0568, 0.2993, 0.833], ["Zr", "1a", 0.2488, 0.252, 0.5391], ["Zr", "1a", 0.273, 0.5584, 0.3076], ["Zr", "1a", 0.288, 0.7914, 0.0393], ["Zr", "1a", 0.2989, 0.0612, 0.8347], ["Zr", "1a", 0.4873, 0.0309, 0.5381], ["Zr", "1a", 0.503, 0.788, 0.7694], ["Zr", "1a", 0.5379, 0.5461, 0.0834], ["Zr", "1a", 0.5554, 0.2745, 0.3045], ["Zr", "1a", 0.7394, 0.7427, 0.5331], ["Zr", "1a", 0.7599, 0.9974, 0.2457], ["Zr", "1a", 0.7865, 0.5085, 0.7643], ["Zr", "1a", 0.7923, 0.2803, 0.0394], ["O", "1a", 0.0018, 0.0041, 0.7553], ["O", "1a", 0.0117, 0.7609, 0.0137], ["O", "1a", 0.0175, 0.5569, 0.3073], ["O", "1a", 0.0358, 0.0388, 0.268], ["O", "1a", 0.0531, 0.5257, 0.801], ["O", "1a", 0.2237, 0.9879, 0.5374], ["O", "1a", 0.2444, 0.7843, 0.7572], ["O", "1a", 0.2617, 0.7941, 0.2789], ["O", "1a", 0.2911, 0.5468, 0.068], ["O", "1a", 0.3023, 0.3037, 0.8093], ["O", "1a", 0.4898, 0.4929, 0.3008], ["O", "1a", 0.5225, 0.0547, 0.8013], ["O", "1a", 0.55, 0.2985, 0.0689], ["O", "1a", 0.5597, 0.0277, 0.3173], ["O", "1a", 0.7324, 0.7338, 0.7791], ["O", "1a", 0.748, 0.5191, 0.0041], ["O", "1a", 0.7624, 0.018, 0.0095], ["O", "1a", 0.7844, 0.2536, 0.7666], ["O", "1a", 0.7914, 0.261, 0.2778], ["O", "1a", 0.9879, 0.2282, 0.5414], ["N", "1a", 0.0494, 0.2828, 0.0686], ["N", "1a", 0.28, 0.4998, 0.5374], ["N", "1a", 0.2821, 0.049, 0.0668], ["N", "1a", 0.4986, 0.2853, 0.5411], ["N", "1a", 0.5146, 0.7539, 0.0061], ["N", "1a", 0.5351, 0.81, 0.5394], ["N", "1a", 0.7858, 0.7855, 0.32], ["N", "1a", 0.8061, 0.535, 0.5391]], "relaxed_in": "r²SCAN", "starting_structure": "a calculated one from the Materials Project"}, "values": {"electron_mass_mₑ": 0.98, "electron_masses_by_direction_mₑ": {"at 3° from [1−10]": 0.78, "at 7° from the normal to the ab plane": 0.96, "at 6° from [110]": 1.3}, "electron_density_of_states_mass_mₑ": 0.97, "effective_density_of_conduction_states_at_300_K_per_cm3": 2.4e+19, "conduction_bottom_at": "Γ", "distance_to_the_next_conduction_band_eV": 0.16, "hole_mass_mₑ": 1.2, "hole_masses_by_direction_mₑ": {"at 3° from [110]": 0.56, "at 9° from the normal to the ab plane": 2.2, "at 9° from [1−10]": 2.9}, "hole_density_of_states_mass_mₑ": 1.4, "effective_density_of_valence_states_at_300_K_per_cm3": 4e+19, "valence_top_at": "zone-boundary point k = (0.5, −0.5, 0.5)", "distance_to_the_next_valence_band_eV": 0.14}, "ground_state": {"method": "r²SCAN", "program": "dft", "energy_above_hull_meV_per_atom": 16, "magnetic_order": "none"}, "notes_on_the_results": {"notes": ["The remaining notes are on the crystal's structure and ground state.", "Another structure of this formula, one from the Materials Project in space group I4cm, lies 15 meV per atom below the crystal."]}, "run_times": {"this_property": ["r²SCAN single point with band energies, 5 runs (44 atoms, 3×3×3 k-mesh): from 50 s (bands at 63 k-points) to 3.1 min (bands at 320 k-points) on 16 vCPUs (AMD EPYC), summing to 12 min.", "BoltzTraP2, band interpolation and Boltzmann transport (44 atoms, 6 bands, 579 irreducible k-points): 6 s on 4 vCPUs (AMD EPYC).", "Together these used 3.1 vCPU-hours."]}}